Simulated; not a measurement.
{"formula": "In4ICl3", "space_group": "Cmmm", "property": "electric field gradients and quadrupole couplings", "method": {"name": "r²SCAN+rVV10", "program": "dft", "known_error": "In our tests on 74 crystals, 83 quadrupole couplings of various elements lay typically 10% from the measured ones, and within 25% four times in five, though small ones can be far off."}, "notes": ["The gradients are for atoms at rest. Vzz is the tensor's principal value of largest size. A coupling is the size of eQVzz/h, for the isotope's tabulated quadrupole moment Q (Stone, IAEA, INDC(NDS)-0833, 2021). A site's number counts its element's sites in the structure's order.", "Spin–orbit coupling is left out, which can move the gradients at and beside In and I. In our tests it moved some heavy elements' by next to nothing, and Bi's in Bi₂Se₃ by over half."], "caution": "The crystal's structure or ground state is in some doubt; see the notes after the results.", "values": {"sites": {"In1": {"Vzz_1e21_V_per_m2": 3.18, "asymmetry": 0.23, "isotope": "115In", "quadrupole_coupling_size_MHz": 59.3, "highest_NQR_line_MHz": 9.84}, "In2": {"Vzz_1e21_V_per_m2": -3.07, "asymmetry": 0.31, "isotope": "115In", "quadrupole_coupling_size_MHz": 57.3, "highest_NQR_line_MHz": 9.47}, "I": {"Vzz_1e21_V_per_m2": 0.87, "asymmetry": 0.52, "isotope": "127I", "quadrupole_coupling_size_MHz": 14.4, "highest_NQR_line_MHz": 4.13}, "Cl1": {"Vzz_1e21_V_per_m2": -0.66, "asymmetry": 0.66, "Vzz_axis": "along a", "isotope": "35Cl", "quadrupole_coupling_size_MHz": 1.31, "highest_NQR_line_MHz": 0.701}, "Cl2": {"Vzz_1e21_V_per_m2": -0.99, "asymmetry": 0.23, "Vzz_axis": "at 57° to its shortest bond (to In)", "isotope": "35Cl", "quadrupole_coupling_size_MHz": 1.96, "highest_NQR_line_MHz": 0.99}}}, "structure": {"cell": {"a": 8.825, "b": 12.935, "c": 4.724}, "sites": [["In", "4g", 0.2276, 0, 0], ["In", "4j", 0, 0.2398, 0.5], ["I", "2c", 0.5, 0, 0.5], ["Cl", "2d", 0, 0, 0.5], ["Cl", "4e", 0.25, 0.25, 0]], "relaxed_in": "r²SCAN+rVV10", "starting_structure": "a calculated one from the Alexandria database"}, "ground_state": {"method": "r²SCAN+rVV10", "program": "dft", "energy_above_hull_meV_per_atom": 102, "magnetic_order": "none"}, "notes_on_the_results": {"notes": ["By Löwdin's projections, Cl1's p orbital along the axis of Vzz holds 1.81 electrons, and the two across it 1.79 each on average; Cl2's p orbital along the axis of Vzz holds 1.83 electrons, and the two across it 1.81 each on average. These counts move charge from anions to cations, so they compare only between sites with like neighbours, and to about 0.03 electron. In our tests an imbalance of under 0.2 electron followed the gradient poorly.", "The remaining notes are on the crystal's structure and ground state.", "At its size, the gap in r²SCAN+rVV10 is typically 20 to 40% too narrow, by our tests, and can be under half the real one."]}, "run_times": {"this_property": ["r²SCAN+rVV10 single point with electric field gradients (8 atoms, 144 k-points): 17 s on 4 vCPUs (Intel Xeon).", "r²SCAN+rVV10 single point (8 atoms, 144 k-points): 20 s on 4 vCPUs (Intel Xeon).", "Together these used 2.5 vCPU-minutes."]}}